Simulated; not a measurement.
{"formula": "Mn4Fe2Sb3", "space_group": "P-4m2", "property": "electric field gradients and quadrupole couplings", "method": {"name": "r²SCAN", "program": "dft", "known_error": "In our tests on 74 crystals, none a known magnet or with a U, 83 quadrupole couplings lay typically 10% from the measured ones, but small ones can be far off, and in four salts with nearly degenerate d orbitals Fe's Mössbauer splittings were mostly 1.6 to 3 times too large."}, "notes": ["The gradients are for atoms at rest. Vzz is the tensor's principal value of largest size. A coupling is the size of eQVzz/h, for the isotope's tabulated quadrupole moment Q (Stone, IAEA, INDC(NDS)-0833, 2021). A site's number counts its element's sites in the structure's order.", "Spin–orbit coupling is left out, which can move the gradients at and beside Sb. In our tests it moved some heavy elements' by next to nothing, and Bi's in Bi₂Se₃ by over half.", "The gradients are those of the magnetic state, whose order, uneven filling of the orbitals or slight distortion can give a site a gradient or an asymmetry that the structure's symmetry forbids. Where it makes a site's atoms differ, the largest is given. An NQR line leaves out the hyperfine field of that order, which would split it.", "The remaining notes are on the crystal's structure and ground state.", "r²SCAN puts the magnetic metals Cr, Fe and Co too low in energy beside many of their compounds, so one that has been made can seem unstable, most of all where that element is among its competing phases.", "In square sheets of Fe in tetrahedra, r²SCAN gives moments that are too large, and often a gap. Real crystals with such sheets are mostly metals, with smaller moments or, as in FeSe and LiFeAs, no magnetic order.", "r²SCAN can give a metal moments that are too large, or that the real one lacks, and can choose the wrong order.", "r²SCAN's large moments on Mn made several metals' volumes over 5% too large in our tests."], "caution": "Some of these results are doubtful; see the notes after them.", "structure": {"cell": {"a": 4.028, "c": 19.817}, "sites": [["Mn", "2e", 0, 0, 0.3327], ["Mn", "2g", 0, 0.5, 0.0985], ["Mn", "2g", 0, 0.5, 0.4325], ["Mn", "2g", 0, 0.5, 0.7672], ["Fe", "1a", 0, 0, 0], ["Fe", "1b", 0.5, 0.5, 0], ["Fe", "2f", 0.5, 0.5, 0.3327], ["Sb", "2g", 0, 0.5, 0.2388], ["Sb", "2g", 0, 0.5, 0.5735], ["Sb", "2g", 0, 0.5, 0.9089]], "relaxed_in": "r²SCAN", "starting_structure": "a calculated one from the Alexandria database"}, "values": {"sites": {"Mn1": {"Vzz_1e21_V_per_m2": 1.85, "asymmetry": 0.05, "isotope": "55Mn", "quadrupole_coupling_size_MHz": 14.7, "highest_NQR_line_MHz": 4.41}, "Mn2": {"Vzz_1e21_V_per_m2": 0.27, "asymmetry": 0.07, "isotope": "55Mn", "quadrupole_coupling_size_MHz": 2.15, "highest_NQR_line_MHz": 0.646}, "Mn3": {"Vzz_1e21_V_per_m2": 0.75, "asymmetry": 0.2, "isotope": "55Mn", "quadrupole_coupling_size_MHz": 6.0, "highest_NQR_line_MHz": 1.79}, "Mn4": {"Vzz_1e21_V_per_m2": 0.78, "asymmetry": 0.19, "isotope": "55Mn", "quadrupole_coupling_size_MHz": 6.18, "highest_NQR_line_MHz": 1.84}, "Fe1": {"Vzz_1e21_V_per_m2": -3.51, "asymmetry": 0.0}, "Fe2": {"Vzz_1e21_V_per_m2": -3.49, "asymmetry": 0.0}, "Fe3": {"Vzz_1e21_V_per_m2": -0.95, "asymmetry": 0.02}, "Sb1": {"Vzz_1e21_V_per_m2": 1.53, "asymmetry": 0.17, "Vzz_axis": "at right angles to c", "isotope": "121Sb", "quadrupole_coupling_size_MHz": 20.0, "highest_NQR_line_MHz": 5.97}, "Sb2": {"Vzz_1e21_V_per_m2": 1.51, "asymmetry": 0.06, "Vzz_axis": "at right angles to c", "isotope": "121Sb", "quadrupole_coupling_size_MHz": 19.8, "highest_NQR_line_MHz": 5.94}, "Sb3": {"Vzz_1e21_V_per_m2": -2.0, "asymmetry": 0.01, "Vzz_axis": "along c (towards a neighbouring Mn)", "isotope": "121Sb", "quadrupole_coupling_size_MHz": 26.2, "highest_NQR_line_MHz": 7.87}}}, "ground_state": {"method": "r²SCAN", "program": "dft", "energy_above_hull_meV_per_atom": 59, "magnetic_order": "antiferromagnetic", "kind_of_order_is_decided_in_this_method": false}, "notes_on_the_results": {"notes": ["At Sb1, a coarser mesh of k-points changes the gradient by 15%.", "At Sb2, a coarser mesh of k-points changes the gradient by 14%.", "At Sb3, a coarser mesh of k-points changes the gradient by 8%.", "By Löwdin's projections, Sb1's p orbital along the axis of Vzz holds 1.39 electrons, and the two across it 1.41 each on average; Sb2's p orbital along the axis of Vzz holds 1.38 electrons, and the two across it 1.40 each on average; Sb3's p orbital along the axis of Vzz holds 1.41 electrons, and the two across it 1.38 each on average. These counts move charge from anions to cations, so they compare only between sites with like neighbours, and to about 0.03 electron. In our tests an imbalance of under 0.2 electron followed the gradient poorly.", "At Mn1, Mn2, Mn3, Mn4, Fe1, Fe2 and Fe3, a coarser mesh of k-points may change the gradient by up to a quarter, or by 0.04 × 10²¹ V/m² where it is small.", "The remaining notes are on the crystal's structure and ground state.", "The magnetic order is undecided, since the lowest states are too close to rank with confidence."]}, "run_times": {"this_property": ["r²SCAN single point with electric field gradients, 2 runs (36 atoms, spin-polarised): 3.4 min (100 k-points) and 4.9 min (162 k-points) on 16 vCPUs (Intel Xeon).", "r²SCAN single point (36 atoms, 144 k-points, spin-polarised): 4.8 min on 16 vCPUs (Intel Xeon).", "Together these used 3.5 vCPU-hours."]}}